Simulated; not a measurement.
{"formula": "NiIr3", "space_group": "Pmmm", "property": "relaxed structure and formation energy", "method": {"name": "r²SCAN", "program": "our DFT code", "known_error": "On magnetic metals in our tests, it missed measured formation enthalpies by 0.08 eV per atom and volumes by 2% on average. Its competing phases and elements may have used one too. Put on one zero, their energies agreed within 0.13 meV per atom in nine of ten, but about one magnetic run in fifty ended in another state."}, "notes": ["A learned potential took the relaxation's first steps, and DFT finished it. No distortion of lower symmetry was looked for, except any that an order of spins or orbitals brings, so the crystal may be unstable against one.", "The values with spin–orbit coupling rest on a further run, with no atom moved and the spins started along c. All the others leave it out. In our tests on six compounds, our DFT code and VASP differed by 0.01 eV per atom on average in the coupling's effect on the formation energy.", "The hull is built from a list of measured and predicted phases of these elements, in the same method. Most of those were relaxed by a learned potential and then loosely by DFT, which in a few left the potential's cell as it was.", "In our tests the cohesive energies of 22 transition metals missed by 0.4 eV per atom on average, and a compound carries its elements' errors in proportion.", "The states at the Fermi level are averaged over about 0.1 eV.", "A label such as Ir1 counts that element's sites, in the structure's order.", "The formation energy is relative to ferromagnetic fcc Ni and fcc Ir."], "caution": "Some of these results are doubtful; see the notes after them.", "values": {"formation_energy_eV_per_atom": 0.014, "energy_above_hull_meV_per_atom": 25, "cohesive_energy_eV_per_atom": 6.49, "band_gap_eV": 0.0, "states_at_fermi_level_per_eV_per_atom": 0.89, "unenhanced_sommerfeld_coefficient_mJ_per_K2_per_mol_of_atoms": 2.1, "density_g_per_cm3": 19.7, "volume_Å3_per_atom": 13.39, "magnetic_order": "antiferromagnetic", "kind_of_order_is_decided_in_this_method": true, "net_moment_μB_per_formula_unit": 0.0, "formation_energy_with_spin_orbit_eV_per_atom": 0.004, "band_gap_with_spin_orbit_eV": 0.0, "states_at_fermi_level_with_spin_orbit_per_eV_per_atom": 0.98, "dimensions_of_bonding": 3, "is_polar": false, "nearest_neighbours_Å": {"Ir–Ir": 2.59, "Ni–Ir": 2.64}, "neighbours": {"Ni": "10 Ir (8 at 2.64 and 2 at 2.66 Å) and 2 Ni at 2.70 Å [cuboctahedron]", "Ir1": "2 Ni at 2.66 Å and 10 Ir (8 at 2.68 and 2 at 2.70 Å) [cuboctahedron]", "Ir2": "8 Ir at 2.59 to 2.73 Å and 4 Ni at 2.64 Å [cuboctahedron]"}, "lowest_mixture_of_other_formulas": [{"formula": "NiIr", "space_group": "I4_1/amd", "share_of_atoms": 0.5, "formation_energy_eV_per_atom": -0.021, "structure_is_from": "Alexandria"}, {"formula": "Ir", "share_of_atoms": 0.5}], "energy_above_that_mixture_meV_per_atom": 25}, "structure": {"cell": {"a": 2.698, "b": 3.738, "c": 5.311}, "sites": [["Ni", "1a", 0, 0, 0], ["Ir", "1c", 0, 0, 0.5], ["Ir", "2t", 0.5, 0.5, 0.2435]], "relaxed_in": "r²SCAN", "before_relaxation": {"source": "a calculated one from the Alexandria database", "space_group": "Pmmm", "cell": {"a": 2.725, "b": 3.762, "c": 5.36}, "sites": [["Ni", "1a", 0, 0, 0], ["Ir", "1c", 0, 0, 0.5], ["Ir", "2t", 0.5, 0.5, 0.2437]]}}, "notes_on_the_results": {"notes": ["Another structure of this formula, one from the Materials Project in space group I4/mmm, lies 6 meV per atom below the crystal. That structure has a formation energy of 0.008 eV per atom and 13.4 Å³ per atom, and is listed with 4 atoms in its primitive cell. On its own mesh of k-points, that structure's gap is zero in r²SCAN.", "DFT often gives a metal weak moments that the real one lacks, so this one's may not be real."]}, "run_times": {"relaxation_and_ground_state": ["The learned potential PET-OMat, first guess at the structure, which DFT may not use (4 atoms): 10 s on 4 vCPUs (AMD EPYC).", "Our DFT code, r²SCAN single point, 11 runs: from 7 s (4 atoms, 168 k-points, spin-polarised) to 26 s (8 atoms, 432 k-points, spin-polarised, light settings) on 4 vCPUs (AMD EPYC), summing to 2.9 min.", "Our DFT code, r²SCAN single point, 2 runs (8 atoms, 1,944 k-points, spin-polarised): 26 to 29 s each on 16 vCPUs (AMD EPYC).", "Our DFT code, r²SCAN relaxation, 5 runs: from 8 s (4 atoms, 700 k-points, spin-polarised, 5 steps) to 48 s (4 atoms, 3,888 k-points, spin-polarised, 4 steps) on 16 vCPUs (AMD EPYC), summing to 2.2 min.", "Our DFT code, r²SCAN single point, 2 runs (8 atoms, 432 k-points, spin-polarised, light settings): 39 to 45 s each on 4 vCPUs (AMD EPYC).", "Our DFT code, r²SCAN single point with band energies (8 atoms, 1,944 k-points, bands at 345 k-points, spin-polarised): 35 s on 16 vCPUs (AMD EPYC).", "Our DFT code, r²SCAN single point with density of states (8 atoms, 250 k-points, 2,000-point k-mesh for the density of states, spin-polarised): 24 s on 16 vCPUs (AMD EPYC).", "Our DFT code, r²SCAN+SOC single point with density of states (8 atoms, 250 k-points, 2,000-point k-mesh for the density of states): 2.6 min on 16 vCPUs (AMD EPYC).", "Together these used 2.1 vCPU-hours."]}}